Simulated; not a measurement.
{"formula": "La3Ni3Cu", "space_group": "Cmcm", "property": "plasma frequency and Fermi velocity", "method": {"name": "r²SCAN", "program": "The DFT code and BoltzTraP2 26.3.1", "known_error": "In our tests on 28 metals, its plasma frequencies missed the measured ones by 13% in the median and were mostly too high, most of all in the magnets Fe and FeSn, at 1.7 and 2.6 times the measured."}, "notes": ["BoltzTraP2 interpolated the bands from 2320 irreducible k-points. The sums over the Fermi surface are at 300 K, without spin–orbit coupling. The plasma frequency is Drude's, unscreened. All electrons are taken to have one mean free path λ, which isn't calculated. Correlations that make electrons heavier are left out."], "values": {"plasma_frequency_eV": 2.72, "rms_fermi_velocity_1e5_m_per_s": 2.94, "resistivity_times_mean_free_path_1e-16_ohm_m2": 21.1, "lowest_plasma_frequency_eV": 2.46, "highest_plasma_frequency_eV": 3.13, "resistivity_times_mean_free_path_along_best_axis_1e-16_ohm_m2": 16.5, "resistivity_times_mean_free_path_along_worst_axis_1e-16_ohm_m2": 24.6}, "structure": {"cell": {"a": 4.32, "b": 9.862, "c": 13.426}, "sites": [["La", "4c", 0, -0.003, 0.25], ["La", "8f", 0, 0.2798, 0.1029], ["Ni", "4c", 0, 0.6982, 0.25], ["Ni", "8f", 0, 0.4344, 0.5815], ["Cu", "4a", 0, 0, 0]], "relaxed_in": "r²SCAN", "starting_structure": "a calculated one from the Alexandria database"}, "ground_state": {"method": "r²SCAN", "program": "dft", "energy_above_hull_meV_per_atom": 3, "magnetic_order": "none"}, "notes_on_the_results": {"notes": ["The plasma frequency is 3.13 eV along a, 2.53 along b and 2.46 along c, with a root mean square of 2.72. On their own k-mesh, these sums have 0.67 states per eV and atom at the Fermi level.", "The resistivity times λ is 16.5 × 10⁻¹⁶ Ω m² along a, 24.2 along b and 24.6 along c, with a harmonic mean of 21.1."]}, "run_times": {"this_property": ["r²SCAN single point with band energies, 12 runs (14 atoms, 160 k-points): from 18 s (bands at 60 k-points) to 61 s (bands at 773 k-points) on 16 vCPUs (AMD EPYC), summing to 9.3 min.", "BoltzTraP2, band interpolation and Boltzmann transport, 5 runs (14 atoms, 9 bands): from 3 s (60 irreducible k-points) to 33 s (2,320 irreducible k-points) on 4 vCPUs (AMD EPYC), summing to 47 s.", "Together these used 2.5 vCPU-hours."]}}